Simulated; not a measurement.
{"formula": "MgTi2O5", "space_group": "Cmcm", "property": "each d shell's own U and V, and the gap and moments with them", "method": {"name": "linear response for U and V, starting from the crystal as relaxed in r²SCAN", "program": "dft", "settings": {"element": "Ti"}, "run_in": "PBEsol+U+V", "as_run": ["The DFT code calculated U and V by linear response in PBEsol, without spin and with no atom moved, and repeated that until they were self-consistent."], "by_quantity": ["band gap: PBEsol with its own U and V"], "in_general": "U, the repulsion within a d shell, and V, that with the ligands' p shells, come from their occupations' response to shifted levels, self-consistently in PBEsol, on the ground state's structure and magnetic order. A U belongs to its functional and orbitals, here the 2+ ions'. Gaps missed measured ones by 0.7 eV on average. A 3d oxide's valence top can be falsely O p, as in LiCoO₂. The DFT code calculates the states, their responses and each U and V. Our own scripts take means, gaps and orbitals' shares from its outputs, and the middle of any V that it gives only as a range.", "caveats": ["U and V are calculated, but the orbitals on which they act were chosen here partly for giving gaps nearer to some measured ones, perhaps including this crystal's.", "Real samples have Mg and Ti partly exchanged. This is the fully ordered structure."]}, "notes": ["The DFT code calculated U and V by linear response in PBEsol, without spin and with no atom moved, and repeated that until they were self-consistent."], "structure": {"cell": {"a": 3.728, "b": 9.724, "c": 10.015}, "sites": [["Mg", "4c", 0, 0.196, 0.25], ["Ti", "8f", 0, 0.1328, 0.5672], ["O", "4c", 0, 0.7833, 0.25], ["O", "8f", 0, 0.0465, 0.113], ["O", "8f", 0, 0.3137, 0.0623]], "relaxed_in": "r²SCAN", "starting_structure": "a calculated one from the Materials Project"}, "values": {"mean_U_by_linear_response_in_eV": 5.92, "mean_V_to_the_ligands_by_linear_response_in_eV": 1.24, "band_gap_by_PBEsol+U+V_in_eV": 4.28, "largest_moment_of_an_atom_by_PBEsol+U+V_in_μB": 0, "d_share_of_the_valence-band_top_by_PBEsol+U+V_in_%": 2}, "notes_on_the_results": {"notes": ["U: Ti 5.92 eV. V: Ti–O 1.30 eV at 1.80 Å and 1.01 eV at 2.19 Å, with 1.11 to 1.35 eV at lengths between.", "Raising the d levels of one Ti atom drives electrons out of its shell at 0.327 per eV with the potential held, and at 0.120 once the other electrons have responded. U is roughly the difference of those two rates' reciprocals.", "Occupations of the natural d orbitals, out of 1: Ti, 1.98 electrons, 0.29, 0.27, 0.18, 0.13 × 2 of each spin.", "Band gap: U and V give 4.28 eV, the same U alone gives 3.83 eV, and plain PBEsol gives 2.83 eV.", "Within 0.3 eV of the k-mesh's band edges, the valence band is 97% O p, and the conduction band 96% Ti d and 3% O p. Here d is counted on the 2+ ions' orbitals."]}, "run_times": {"this_calculation": ["PBEsol+U+V self-consistent Hubbard parameters by DFPT with ground states and bands (16 atoms, 18 k-points, 5-point q-mesh): 1.7 min on 16 vCPUs (AMD EPYC)."]}}